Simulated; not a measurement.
{"formula": "KCrCl2F", "space_group": "P4/mmm", "property": "magnetic ground state among collinear orders", "method": {"name": "r²SCAN+U (U = 1 eV on Cr)", "program": "dft", "known_error": "On oxides and halides with a U in our tests, it told rightly whether a magnet has a net moment or is an antiferromagnet in 158 of 184, missed measured ordered moments by 0.3 μB on average, and gave an order to 10 of 11 that really have none. Its competing phases and elements may have used any of our builds. Put on one zero, their energies agreed within 0.13 meV per atom in nine of ten, but about one magnetic run in fifty ended in another state."}, "notes": ["The moments are spins alone, and a site's is that within a sphere whose radius is about 0.4 of its atom's shortest bond."], "caution": "Some of these results are doubtful; see the notes after them.", "values": {"magnetic_order": "antiferromagnetic", "kind_of_order_is_decided_in_this_method": true, "net_moment_μB_per_formula_unit": 0.0, "site_moments_μB": {"Cr": [3.08, -3.08]}, "list_of_orders": [{"order": "the ground state's order (spins opposed in all of the Cr–Cr pairs at 3.94 Å and none at 5.16 Å)", "energy_meV_per_magnetic_atom": -16.6}, {"order": "spins opposed in all of the Cr–Cr pairs at 3.94 Å and half at 5.16 Å", "energy_meV_per_magnetic_atom": -15.5}, {"order": "spins opposed in all of the Cr–Cr pairs at 3.94 Å and all at 5.16 Å", "energy_meV_per_magnetic_atom": -5.2}, {"order": "parallel spins", "energy_meV_per_magnetic_atom": 0}]}, "structure": {"cell": {"a": 5.168, "c": 3.927}, "sites": [["K", "1a", 0, 0, 0], ["Cr", "1d", 0.5, 0.5, 0.5], ["Cl", "2e", 0, 0.5, 0.5], ["F", "1c", 0.5, 0.5, 0]], "relaxed_in": "r²SCAN+U (U = 1 eV on Cr)", "starting_structure": "a calculated one from the Alexandria database"}, "ground_state": {"method": "r²SCAN+U", "program": "dft", "energy_above_hull_meV_per_atom": 6}, "notes_on_the_results": {"notes": ["By their coarse meshes of k-points, the list's energies can be several meV off.", "The lowest calculated mixture of competing phases rests on the fitted energy of Cr, with which that metal's compounds are usually off by 0.1 eV for each of its atoms, and seldom by over 0.3. Alloys and other metal-rich compounds of Cr are left out in r²SCAN+U, and one of them might lower the mixture.", "Spins are opposed in all of the Cr–Cr pairs at 3.93 Å and in none at 5.17 Å. The spins form alternating (001) layers, 3.9 Å apart. The pairs that Cl or F bridges at over 140° are Cr–F–Cr at 3.93 Å (180°), all opposed; and Cr–Cl–Cr at 5.17 Å (180°), all parallel.", "This is the lowest state found from six collinear starts. The list's distances and energies, per Cr, are from rougher runs with fewer k-points, on the structure relaxed from parallel spins. With the two compared states relaxed and with the full k-points, this state lies 16.4 meV per Cr below parallel spins. The list leaves out further states, from +2.2 up.", "The Cr ions lie on a symmetry axis and, by a rough count from the net moment, may have their d level partly filled, and no run started from a Jahn–Teller distortion that alternates from ion to ion. So r²SCAN+U could have missed a gap that needs such a distortion, or an order of the orbitals or charges.", "The electrons with a U may settle in several states, and this is the lowest that a search found in this cell.", "The crystal comes out as a metal with its U, which suits insulators: a U favours moments, and an order of charges or orbitals that would open a gap can be missed."]}}